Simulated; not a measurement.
{"formula": "C4H9O3ReS", "space_group": "P2_12_12_1", "property": "refractive index and optical absorption", "method": {"name": "r²SCAN+rVV10 by independent particles, moved to HSE06's gap, without excitons, local fields, phonons or spin–orbit coupling", "program": "dft", "known_error": "In our tests on three crystals of molecules or rare-gas atoms the refractive index was 6 to 9% too high, partly because their relaxed cells are denser than the measured ones."}, "notes": ["If p, d or f levels of Re form a band edge, spin–orbit coupling mixes them, which can brighten a weak or forbidden transition, though not one that parity forbids.", "The onsets rest on HSE06's gap, which is too narrow in such crystals, and leave out excitons, which lower a real edge and so take back much of that error, or reverse it. In our two tests, that gap lay 0.3 and 0.4 eV above the measured edge of absorption.", "Coordinates of k are in the reciprocal axes of the conventional cell.", "The remaining notes are on the crystal's structure and ground state.", "In a crystal of molecules, the gap in r²SCAN+rVV10 was typically 35 to 45% narrower than by G₀W₀ in our tests."], "caution": "Some of these results are doubtful; see the notes after them.", "structure": {"cell": {"a": 5.702, "b": 7.829, "c": 16.692}, "sites": [["Re", "4a", 0.0965, 0.032, 0.3744], ["H", "4a", 0.0076, 0.6838, 0.9446], ["H", "4a", 0.0615, 0.5672, 0.2698], ["H", "4a", 0.074, 0.016, 0.6797], ["H", "4a", 0.1359, 0.3057, 0.9527], ["H", "4a", 0.165, 0.9174, 0.132], ["H", "4a", 0.1827, 0.5226, 0.4198], ["H", "4a", 0.2097, 0.3539, 0.7076], ["H", "4a", 0.238, 0.8666, 0.6225], ["H", "4a", 0.2419, 0.5799, 0.7228], ["C", "4a", 0.0402, 0.0485, 0.5533], ["C", "4a", 0.1678, 0.5415, 0.2168], ["C", "4a", 0.1753, 0.4412, 0.9601], ["C", "4a", 0.1819, 0.9999, 0.6262], ["O", "4a", 0.1837, 0.0257, 0.4826], ["O", "4a", 0.1939, 0.2286, 0.3446], ["O", "4a", 0.237, 0.864, 0.331], ["S", "4a", 0.2324, 0.5185, 0.5626]], "relaxed_in": "r²SCAN+rVV10", "starting_structure": "a measured one from the Crystallography Open Database"}, "values": {"refractive_index_at_long_wavelengths": 1.87, "electronic_permittivity": 3.49, "refractive_index_at_589_nm": 1.92, "refractive_index_at_589_nm_by_polarisation": {"along a": 1.89, "along b": 1.85, "along c": 2.02}, "birefringence_at_long_wavelengths": 0.133, "birefringence_at_589_nm": 0.163, "abbe_number": 21, "onset_of_direct_absorption_at_1_per_μm_eV": 3.61, "onset_above_band_gap_eV": 0.07, "onset_of_direct_absorption_at_10_per_μm_eV": 3.67, "direct_absorption_at_589_nm_per_μm": 0, "efficiency_of_an_ideal_solar_cell_0.5_μm_thick_by_direct_absorption_percent": 0.8}, "ground_state": {"method": "r²SCAN+rVV10", "program": "dft", "energy_above_hull_meV_per_atom": 210, "magnetic_order": "none"}, "notes_on_the_results": {"notes": ["Every transition is moved up by 0.91 eV, which makes the least direct gap 3.61 eV, as in HSE06. The band gap in HSE06 is 3.54 eV, and without phonons nothing is absorbed between the two.", "The transition across r²SCAN+rVV10's least direct gap, at a point near k = (0.19, 0.39, 0.08), is weak: its Kane energy 2|p|²/m is 0.04 eV, as a mean over polarisations (0.07 along a, 0.04 along b and 0.01 along c). Several states lie at each end, and the Kane energy is summed over those at one end. The first transition at that point whose mean Kane energy is 1 eV or more lies 1.81 eV higher. But absorption is strong just above that gap, so the transition across the least direct gap doesn't describe the edge.", "Up to 11 eV, the mean ε₂, smoothed, has 6 peaks, of which the lowest in energy and the most prominent are 1.2 at 3.8 eV, 4.4 at 6.2 eV, 5.0 at 7.3 eV and 4.1 at 10.3 eV.", "Spin–orbit coupling, which is left out, narrows the least direct gap by 0.07 eV, and may move the onsets by as much.", "The remaining notes are on the crystal's structure and ground state.", "Its volume ends 5% smaller than in the measured structure from which it began. The calculation leaves out thermal and zero-point expansion.", "The crystal's relaxation began in space group P2_1 with 72 atoms in the primitive cell, and ended within 0.03 Å of the higher symmetry of space group P2_12_12_1."]}, "run_times": {"this_property": ["HSE06 single point with band energies (72 atoms, 12 k-points, bands at 3 k-points): 4.0 min on 32 vCPUs (AMD EPYC).", "r²SCAN+rVV10 single point with independent-particle optics, 2 runs (72 atoms, 24 k-points): 56 s (1 k-point for the optics, 122 empty bands) and 26 min (198 empty bands) on 16 vCPUs.", "Together these used 9.3 vCPU-hours."]}}